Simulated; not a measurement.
{"step": "SiH3SiH2* → SiH3* + SiH2*", "face": "Ti₅Si₃(0001)", "about": "Part of a network of reactions for the thermal atomic layer deposition of Ti5Si3 on itself. The slab was cut from the crystal at rev-vdW-DF2's lattice (a = 7.444, c = 5.105 Å), and is 7.7 Å thick, with its lowest 53% of atoms held and Si and Ti outermost. In rev-vdW-DF2 it had the lowest surface energy of 13 endings of 3 low-index faces that aren't polar, each in its smallest cell, at chemical potentials midway between those of the film's equilibria with its two neighbouring solids. It's a magnet in rev-vdW-DF2, with up to 0.3 μB on an atom, and the learned potentials that proposed its structures take no spin. In rev-vdW-DF2's tests of this slab with Cl, CO and an adatom, a finer k-mesh than the energies' moved an energy of adsorption by up to 0.005 eV (0.2%), and more held layers by 0.08 eV (3.8%), where the percentages are of those energies' mean size. The moments lie in the slab's held underside, and the calculated crystal has none. They vary by a few μB a cell with the method and the k-mesh, at little cost in energy. r²SCAN+rVV10 would make the clean slab a stronger magnet, and 10 meV an atom lower than without spin, but that state isn't used.", "method": "Plane-wave PAW DFT in our DFT code. rev-vdW-DF2 made the structures and vibrations, from starts that learned potentials proposed, and r²SCAN+rVV10, optB88-vdW and RPBE are single points on those structures. optB88-vdW is close kin to rev-vdW-DF2, so their agreement shows little, and RPBE has no dispersion, so it binds large fragments too weakly. A star marks what is adsorbed. Each fragment is alone in its cell on a clean face, where a film that grows is crowded and rough. Energies are electronic, with no zero-point energy unless they say so. The slab is Ti54Si36, with its lowest 48 atoms held, in a cell of 1.44 nm² by 25 Å, with a dipole correction. Its k-mesh is 2×2 shifted for structures and 3×3 shifted for energies, which are extrapolated from a Gaussian smearing of 0.2 eV. Each energy had a search for lower electronic states. rev-vdW-DF2's also tested for a magnet, and the other methods have spin only where it found one. Wavenumbers are with the slab held still, so by the reduced mass the stretch of a bond to one of its atoms is too low, by up to about half where that atom is much the lighter. Reactants and products are each at their lowest found, and apart, from runs that aren't among those timed here. Atoms count as bonded within 1.22 times the sum of their covalent radii plus 0.1 Å, and hollows of different stacking aren't told apart.", "search": "The learned potential PET-MAD began 18 scans and 40 guesses with the bonds half made, and refined the lowest, which it also tried at 24 other places. Another learned potential climbed from 32 copies of the lowest tops. DFT tried 2 of the lowest paths, and a lower one may exist. Moves between sites and conformers are taken to be faster than the step. One calculator jumped between all these structures, which is the likely cause of any warning on its trajectory's energy.", "known_errors": ["Against 15 barriers of small molecules on Ru, Rh, Ir and NiAl, derived from measurements (three are those of functionals that match molecular beams, one of them RPBE), the mean absolute error was 0.41 eV (46% of the mean size) in rev-vdW-DF2, 0.50 (55%) in r²SCAN+rVV10, 0.35 (39%) in optB88-vdW and 0.16 (18%) in RPBE. On average rev-vdW-DF2 put the 7 from the gas 0.56 eV (77%) too low, the 5 splittings on the surface 0.29 eV (31%) too low and the 3 recombinations 0.28 eV (22%) too high. In rev-vdW-DF2, 29 differences between them of over 0.2 eV (0.87 on average) were 58% off, and 86% had the right sign. So rev-vdW-DF2 missed our pass mark (0.2 eV and 25%, with differences under 50% off and 85% right in sign). RPBE met it. Trends between faces are barely tested. No measured case had a halogen, a precursor or a large ligand, or was on Mo or a silicide.", "A random 162 steps were searched again on PET-MAD alone, about three times as hard and from another seed. In rev-vdW-DF2 its top was over 0.1 eV lower (about 14% of a typical barrier) in 24, and that much higher in 11. Only 10 of the lower ones were converged saddles that lead to the products, and those were at most 0.5 eV lower.", "As a test of the program alone, VASP made r²SCAN+rVV10 single points on the same structures for 1099 steps of smaller fragments without spin. Its barriers differed from our DFT code's by a mean 0.004 eV (0.6% of their mean size), and by at most 0.03."], "outcome": "The top is a saddle that was converged on DFT's forces, with a negative curvature along its mode. DFT relaxations from its two sides gave the structures before and after it. Those could stop at 0.05 eV/Å, so either may be a shelf and no true minimum.", "top_above_the_reactants_eV": {"rev-vdW-DF2": 0.58, "r²SCAN+rVV10": 0.65, "optB88-vdW": 0.6, "RPBE": 0.66, "range": "0.08 eV, 13% of their mean size (0.07 eV without RPBE)"}, "reaction_energy_eV": {"rev-vdW-DF2": -1.0, "r²SCAN+rVV10": -1.01, "optB88-vdW": -0.93, "RPBE": -0.76, "range": "0.25 eV, 27% of their mean size (0.08 eV without RPBE)", "signs": "agree"}, "rates": {"about": "By transition-state theory, at kT/h over the highest in free energy of the top and the two sides, with no tunnelling, diffusion or count of equivalent paths. Where two fragments meet, a constant is per site, and is to be multiplied by both coverages. The adsorbate's atoms vibrate harmonically on a rigid slab, with imaginary modes and those under 50 cm⁻¹ raised to that, which understates the entropy of what is loosely bound.", "°C": [200, 300, 400], "forward": {"rev-vdW-DF2_zero_point_change_to_the_top_eV": -0.06, "rev-vdW-DF2_prefactor_over_the_top_at_300_°C_per_s": "5.5e+12", "log10_rate_constant_per_s": {"rev-vdW-DF2": [7.2, 8.2, 8.9], "r²SCAN+rVV10": [6.4, 7.6, 8.4], "optB88-vdW": [7.0, 8.0, 8.8], "RPBE": [6.3, 7.5, 8.3], "range": [0.9, 0.7, 0.6], "range_without_RPBE": [0.8, 0.6, 0.5]}}, "backward": {"rev-vdW-DF2_zero_point_change_to_the_top_eV": -0.04, "rev-vdW-DF2_prefactor_over_the_top_at_300_°C_per_s": "1.9e+13", "log10_rate_constant_per_s": {"rev-vdW-DF2": [-3.2, -0.2, 1.8], "r²SCAN+rVV10": [-4.1, -1.0, 1.2], "optB88-vdW": [-2.6, 0.2, 2.2], "RPBE": [-1.6, 1.0, 2.9], "range": [2.5, 2.0, 1.7], "range_without_RPBE": [1.5, 1.2, 1.0]}}}, "in_rev-vdW-DF2": {"apart": {"SiH3SiH2*": "Si to 3 Ti; H to 1 Ti (×3); Si to 1 Ti", "SiH2*": "Si to 3 Ti; H to 1 Ti (×2)", "SiH3*": "Si to 3 Ti; H to 1 Ti (×2)"}, "along_the_path": {"before": {"eV_against_the_top_on_the_structures_mesh": -0.46, "parting_Si1–Si4_Å": 2.86, "bonded": "Si to 1 Si and 1 Ti; Si to 3 Ti; H to 1 Ti (×2)"}, "top": {"eV_against_the_top_on_the_structures_mesh": 0.0, "parting_Si1–Si4_Å": 4.28, "bonded": "Si to 1 Si and 1 Ti; Si to 3 Ti; H to 1 Ti (×2)"}, "after": {"eV_against_the_top_on_the_structures_mesh": -1.31, "parting_Si1–Si4_Å": 6.0, "bonded": "Si to 1 Si and 2 Ti; H to 1 Ti (×3); H to 3 Ti; Si to 3 Ti"}}, "at_the_top": {"bonds_to_the_slab_Å": {"Si1–Si(s)": [2.31], "Si1–Ti(s)": [2.89], "Si4–Ti(s)": [2.56, 2.57, 2.7], "H6–Ti(s)": [1.97], "H7–Ti(s)": [1.96]}, "own_bonds_Å": {"Si1–H2": 1.53, "Si1–H3": 1.57, "Si4–H5": 1.5, "Si4–H6": 1.6, "Si4–H7": 1.6}, "bader_charge_e": -0.95, "bader_charges_e": {"Si1": 1.05, "H2": -0.64, "H3": -0.66, "Si4": 1.24, "H5": -0.62, "H6": -0.66, "H7": -0.66}, "work_function_eV": {"clean": 4.54, "with_it": 4.63}, "d_band_centre_of_the_bonded_atoms_when_clean_eV": 0.95, "moment_of_the_cell_μB": {"clean": 2.07, "with_it": 3.08}, "largest_move_of_a_slab_atom_Å": 0.43, "wavenumbers_cm-1": "66i 84 169 225 265 289 389 408 441 495 549 608 628 862 1155 1173 1586 1611 1730 1944 2132", "structure_Å": "Si1 0.00 0.00 1.82; H2 -1.11 -0.81 2.49; H3 1.21 -0.99 1.94; Si4 -0.31 4.27 1.71; H5 -0.31 3.69 3.09; H6 1.00 5.18 1.81; H7 -1.62 5.18 1.82; Ti(s) -0.28 2.21 -0.03; Si(s) -0.35 -0.36 -0.43; Ti(s) -1.90 5.10 -0.12; Ti(s) 1.26 5.08 -0.14"}}, "doubts": ["Some of these results are doubtful; see the notes after them."], "notes_on_the_results": {"doubts": ["SiH3SiH2* has no spin in r²SCAN+rVV10, which would make the slab a stronger magnet. Its energy includes rev-vdW-DF2's change with spin less the clean slab's, of -0.01 eV.", "SiH3SiH2* had the program's warning on its electronic state: unconfirmed state.", "SiH2* has no spin in r²SCAN+rVV10, which would make the slab a stronger magnet. Its energy includes rev-vdW-DF2's change with spin less the clean slab's, of -0.01 eV.", "SiH2* had the program's warning on its electronic state: unconfirmed state.", "SiH3* has no spin in r²SCAN+rVV10, which would make the slab a stronger magnet. Its energy includes rev-vdW-DF2's change with spin less the clean slab's, of -0.02 eV.", "SiH3* had the program's warning on its electronic state: unconfirmed state.", "The top has no spin in r²SCAN+rVV10, which would make the slab a stronger magnet. Its energy includes rev-vdW-DF2's change with spin less the clean slab's, of -0.03 eV.", "The top had the program's warning on its electronic state: unconfirmed state."]}, "run_times": ["a search for a fragment's poses with the learned potential PET-MAD (97 atoms): 258 s on 16 vCPUs (Intel Xeon).", "a search for a step's saddles with the learned potential PET-MAD (97 atoms): 1,554 s on 16 vCPUs (AMD EPYC).", "rev-vdW-DF2 search for a saddle and its ends in our DFT code, with the learned potential PET-MAD choosing the steps, 2 runs (97 atoms): 2,410 to 4,769 s each on 16 vCPUs (AMD EPYC, Intel Xeon).", "rev-vdW-DF2 relaxation of a slab in our DFT code (90 atoms): 360 s on 16 vCPUs (AMD EPYC).", "rev-vdW-DF2 single point on a slab in our DFT code, with a search for lower electronic states, 5 runs (90 to 97 atoms): 38 to 9,352 s each on 16 vCPUs (AMD EPYC, Intel Xeon).", "r²SCAN+rVV10 single point on a slab in our DFT code, with a search for lower electronic states, 2 runs (90 to 97 atoms): 213 to 334 s each on 16 vCPUs (AMD EPYC, Intel Xeon).", "optB88-vdW single point on a slab in our DFT code, with a search for lower electronic states, 2 runs (90 to 97 atoms): 889 to 2,999 s each on 16 vCPUs (AMD EPYC, Intel Xeon).", "RPBE single point on a slab in our DFT code, with a search for lower electronic states, 2 runs (90 to 97 atoms): 942 to 1,175 s each on 16 vCPUs (AMD EPYC).", "searches for saddles and their ends with a learned potential, and not DFT (97 atoms): 33 s on one shared H100.", "rev-vdW-DF2 force constants of an adsorbate by finite differences in our DFT code, 2 runs (97 atoms): 691 to 1,175 s each on 16 vCPUs (AMD EPYC, Intel Xeon)."]}